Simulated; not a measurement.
{"formula": "Ba2CePoO6", "space_group": "R-3", "property": "refractive index and optical absorption", "method": {"name": "r²SCAN by independent particles, moved to HSE06's gap, without excitons, local fields, phonons or spin–orbit coupling", "program": "dft", "known_error": "In our tests on 54 crystals with direct gaps over 1.2 eV, it missed the refractive index measured below the gap by 3% on average, while Abbe numbers were about a quarter too high, and absorption near the edge was often only half the measured."}, "notes": ["If p, d or f levels of Po form a band edge, spin–orbit coupling mixes them, which can brighten a weak or forbidden transition, though not one that parity forbids. r²SCAN misplaces the f levels of Ce, so the transitions from or to them are unreliable.", "The onsets share the error of HSE06's gap. In our three tests on gaps that end in an empty f level, HSE06 without spin–orbit coupling lay 0 to 1.1 eV above the measured optical gap.", "Coordinates of k are in the reciprocal axes of the conventional cell.", "The remaining notes are on the crystal's structure and ground state.", "Nearly all the compounds of Po from which the hull is built are copies of like elements' compounds, so a missing competing phase is likelier than usual."], "caution": "Some of these results are doubtful; see the notes after them.", "structure": {"cell": {"a": 6.256, "c": 15.105}, "sites": [["Ba", "6c", 0, 0, 0.251], ["Ce", "3a", 0, 0, 0], ["Po", "3b", 0, 0, 0.5], ["O", "18f", 0.0013, 0.4332, 0.2504]], "relaxed_in": "r²SCAN", "starting_structure": "a guess, made by putting other elements into another crystal's structure, with its cell estimated from like compounds, by learned potentials and a fit to DFT's volumes"}, "values": {"refractive_index_at_long_wavelengths": 2.22, "electronic_permittivity": 4.93, "refractive_index_at_589_nm": 2.33, "refractive_index_at_589_nm_by_polarisation": {"across c": 2.34, "along c": 2.31}, "birefringence_at_long_wavelengths": 0.032, "birefringence_at_589_nm": 0.031, "abbe_number": 13, "onset_of_direct_absorption_at_1_per_μm_eV": 3.28, "onset_above_band_gap_eV": 0.48, "onset_of_direct_absorption_at_10_per_μm_eV": 3.55, "direct_absorption_at_589_nm_per_μm": 0, "efficiency_of_an_ideal_solar_cell_0.5_μm_thick_by_direct_absorption_percent": 2.4}, "ground_state": {"method": "r²SCAN", "program": "dft", "energy_above_hull_meV_per_atom": 0, "magnetic_order": "none"}, "notes_on_the_results": {"notes": ["Every transition is moved up by 1.34 eV, which makes the least direct gap 2.86 eV, as in HSE06. The band gap in HSE06 is 2.80 eV, and without phonons nothing is absorbed between the two.", "The transition across r²SCAN's least direct gap, at the zone-boundary point k = (0.5, 0, 0.5), is forbidden or nearly so: its Kane energy 2|p|²/m is under 0.01 eV. The first transition at that point whose mean Kane energy is 1 eV or more lies 2.09 eV higher.", "Direct absorption that is under 1 per μm, but can still matter in a thick piece, begins at the least direct gap of 2.86 eV.", "The polarisations' onsets lie close together: their spread, from where one reaches 1 per μm to where all do, is 0.01 eV.", "Up to 10 eV, the mean ε₂, smoothed by 0.1 eV, has peaks of 6.5 at 3.8 eV, 5.6 at 5.9 eV, 6.3 at 7.5 eV and 5.5 at 8.8 eV.", "Sunlight (AM1.5G) offers 3.1 mA/cm² above the band gap of 2.80 eV, of which a film 500 nm thick on a mirror, with no reflection at its front, absorbs 1.1 by direct transitions. With only the radiative loss of a perfect absorber with that gap, a film's efficiency would be 2.4%.", "Spin–orbit coupling, which is left out, narrows the least direct gap by 0.11 eV, and may move the onsets by as much. A solar cell's efficiency could be far from this one.", "The remaining notes are on the crystal's structure and ground state.", "Spin–orbit coupling narrows the gap in r²SCAN little, if at all. In our tests on such compounds of Pb, Bi or Po, that gap was typically 20 to 30% narrower than HSE06's, which may itself be too wide."]}, "run_times": {"this_property": ["HSE06 single point with band energies (10 atoms, 4×4×4 k-mesh, bands at 1 k-point): 66 s on 16 vCPUs (Intel Xeon).", "r²SCAN single point with independent-particle optics, 2 runs (10 atoms, 98 k-points): 27 s (1 k-point for the optics, 38 empty bands) and 5.8 min (57 empty bands, k·p interpolation between the k-points) on 4 vCPUs (Intel Xeon).", "Together these used 43 vCPU-minutes."]}}